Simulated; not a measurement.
{"formula": "C13H10CdFNO5", "space_group": "P-1", "property": "surface energy and band edges", "of": {"face": "(-1 1 1)", "termination": "O (out of C2O2), with CHO (out of C2H5O2F) at 0.45 Å, CH4OF (out of C2H5O2F) at 1.26 Å, C2O (out of C2O2) at 1.63 Å and 2 C at 1.84 Å beneath it as cut"}, "method": {"name": "r²SCAN+rVV10 on a slab, with HSE06 for the band edges that are marked so", "program": "dft", "known_error": "In our tests on ten faces, ionisation energies were on average 0.4 eV off in HSE06 and 0.8 in r²SCAN, and up to 1.1 and 1.7 too low (MgO), and seven faces' affinities 0.3 and 0.4 eV off on average, and up to 0.9 and 1.2; the surface energy is untested."}, "notes": ["The band edges are the crystal's own, and leave out the face's states in the gap.", "Layers, chains or molecules can stay where the learned potential left them, with forces under the limit, so the outer atoms' moves are unsure.", "The cut isn't flat, but goes round some atoms.", "The cut breaks 2.6 Cd–O (2.38 to 2.39 Å) bonds per nm², besides 2.6 H···O (1.74 to 1.87 Å) hydrogen bonds, for the two new faces together.", "The slab is bare and stoichiometric. A learned potential (PET-OMat) chose its cut and starting positions, from which r²SCAN+rVV10 relaxed it, with its middle held. A reconstruction may have been missed.", "The remaining notes are on the crystal's structure and ground state.", "The gap in r²SCAN+rVV10 is typically 20 to 30% too narrow, by our tests."], "caution": "Some of these results are doubtful; see the notes after them.", "structure": {"cell": {"a": 7.844, "b": 8.059, "c": 10.848, "alpha": 84.07, "beta": 72.27, "gamma": 75.67}, "sites": [["N", "2i", 0.1229, 0.1082, 0.123], ["H", "2i", 0.036, 0.7614, 0.3088], ["H", "2i", 0.0524, 0.7191, 0.9623], ["H", "2i", 0.0598, 0.6067, 0.6696], ["H", "2i", 0.0748, 0.5122, 0.1356], ["H", "2i", 0.102, 0.8285, 0.4942], ["H", "2i", 0.2652, 0.1329, 0.7415], ["H", "2i", 0.2612, 0.5701, 0.0816], ["H", "2i", 0.282, 0.922, 0.2132], ["H", "2i", 0.4041, 0.9112, 0.4075], ["H", "2i", 0.3845, 0.4464, 0.3238], ["Cd", "2i", 0.3535, 0.2352, 0.0087], ["C", "2i", 0.0104, 0.8767, 0.2502], ["C", "2i", 0.0384, 0.8344, 0.9019], ["C", "2i", 0.1476, 0.9656, 0.1977], ["C", "2i", 0.156, 0.0653, 0.7777], ["C", "2i", 0.1806, 0.9189, 0.856], ["C", "2i", 0.1905, 0.6432, 0.632], ["C", "2i", 0.2146, 0.7674, 0.5334], ["C", "2i", 0.3135, 0.437, 0.7928], ["C", "2i", 0.3351, 0.5657, 0.6833], ["C", "2i", 0.3487, 0.8598, 0.8991], ["C", "2i", 0.382, 0.8153, 0.4848], ["C", "2i", 0.4775, 0.2646, 0.4623], ["C", "2i", 0.5036, 0.6121, 0.6358], ["O", "2i", 0.1557, 0.4208, 0.8606], ["O", "2i", 0.2062, 0.4786, 0.1309], ["O", "2i", 0.3763, 0.7168, 0.9572], ["O", "2i", 0.4571, 0.9602, 0.8795], ["O", "2i", 0.4595, 0.3491, 0.8154], ["F", "2i", 0.3129, 0.2212, 0.5094]], "relaxed_in": "r²SCAN+rVV10", "starting_structure": "a measured one from the Crystallography Open Database", "slab": {"atoms": 310, "thickness_A": 20.5, "surface_cell": {"a": 12.56, "b": 12.83, "gamma": 106.5}}}, "values": {"surface_energy_J_per_m2": 0.29, "ionisation_energy_eV": 7.17, "electron_affinity_eV": 3.68, "ionisation_energy_hse06_eV": 7.63, "electron_affinity_hse06_eV": 3.3, "gap_at_face_eV": 2.68, "filled_surface_states_above_valence_top_eV": 0.81, "tensile_surface_stress_averaged_over_directions_N_per_m": 0.0, "outer_atoms_move_out_from_slab_middle_A": {"O": 0.02}}, "ground_state": {"method": "r²SCAN+rVV10", "program": "dft", "energy_above_hull_meV_per_atom": 209, "magnetic_order": "none"}, "notes_on_the_results": {"notes": ["Relaxing moves H atoms by up to 1.2 Å, so the values are of a face that has rearranged, and may no longer end as it was cut.", "The remaining notes are on the crystal's structure and ground state.", "Its volume ends 7% smaller than in the measured structure from which it began. The calculation leaves out thermal and zero-point expansion."]}, "run_times": {"this_property": ["The learned potential PET-OMat, first guess at the structure, which DFT may not use (62 atoms): 53 s on 4 vCPUs (AMD EPYC).", "The learned potential PET-OMat, screening and relaxations of candidate slabs, 5 runs: from 10 s (at most 128 atoms) to 18 min (at most 200 atoms, 5 faces) on 16 vCPUs, summing to 58 min.", "r²SCAN+rVV10 relaxation in a fixed cell, 10 runs (cell with vacuum): from 45 s (62 atoms, 6 k-points, 10 steps) to 9.2 min (310 atoms, 4 k-points, 18 steps) on 16 vCPUs (AMD EPYC), summing to 37 min.", "r²SCAN+rVV10 single point, 17 runs: from 11 s (62 atoms, 4 k-points, cell with vacuum) to 2.5 min (310 atoms, 4 k-points, cell with vacuum) on 16 vCPUs, summing to 12 min.", "r²SCAN+rVV10 single point with band energies, 7 runs: from 8 s (62 atoms, 12 k-points, bands at 1 k-point) to 3.9 min (310 atoms, 4 k-points, bands at 14 k-points, cell with vacuum) on 16 vCPUs (AMD EPYC), summing to 13 min.", "HSE06 single point with band energies (62 atoms, 12 k-points, bands at 3 k-points): 32 s on 32 vCPUs (AMD EPYC).", "HSE06 single point, 4 runs (cell with vacuum): from 41 s (62 atoms, 4 k-points) to 2.5 min (186 atoms, 1 k-point) on 16 vCPUs, summing to 5.3 min.", "Together these used 34 vCPU-hours.", "These runs were for 5 cuts of its faces together."]}}